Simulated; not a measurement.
{"formula": "MgCd2O3", "space_group": "Cmc2_1", "property": "orbital make-up of the electronic states", "method": {"name": "r²SCAN, with Löwdin's projections of the states", "program": "our DFT code", "known_error": "In our tests on 61 crystals, our DFT code and VASP agreed within 0.05 eV on a centre and 1 point on a share nine times in ten, but another choice of orbitals often changes a share by 10 to 60% of itself, and typically moves a centre by 0.1 eV, or by 0.3 for an early metal's d and 0.7 for a metal's p."}, "notes": ["Our DFT code projects the states on free atoms' orbitals, made orthogonal by Löwdin's method, and our own script averages over energy, so counts and shares are approximate.", "A shell's centre is the mean energy of the middle 80% of its filled states, over all its element's atoms, and its marks are the means around their 10% and 90% points. Its count includes its share of the bonds, so a formally empty shell has one too.", "What a shell has below the lowest energy that is counted, as in the 2s bands of N, O and F, is left out, so its count can be short.", "In our tests against measurement (in arXiv:1505.05245 and arXiv:2007.11150), r²SCAN put the d states of Zn and Cd 1.6 to 3.2 eV too high.", "Energies are from the valence-band top, and states are counted down to −12 eV, or −17 for Cd 4d. A shell may have gaps between its marks, so its centre is a mean and needn't be a level. Weight in a distant band can pull a mark far out, and the centre too.", "The shares of the highest filled and the lowest empty state are means over any states that are degenerate with them. Those within 0.3 eV can differ, since a flatter band nearby can outweigh that state.", "The remaining notes are on the crystal's structure and ground state.", "The gap of an oxide of Zn, Cd, In or tetravalent Sn in r²SCAN is often half the real one."], "caution": "Some of these results are doubtful; see the notes after them.", "structure": {"cell": {"a": 10.558, "b": 6.085, "c": 5.444}, "sites": [["Mg", "4a", 0, 0.1608, 0], ["Cd", "8b", 0.1629, 0.3277, 0.4901], ["O", "4a", 0, 0.1366, 0.3603], ["O", "8b", 0.1533, 0.3209, 0.9001]], "relaxed_in": "r²SCAN", "starting_structure": "a calculated one from the Alexandria database"}, "values": {"filled_shells": {"Cd 4d": {"electrons_per_atom": 9.9, "centre_eV": -6.19, "lower_mark_eV": -6.6, "upper_mark_eV": -4.7}, "O 2p": {"electrons_per_atom": 5.4, "centre_eV": -1.57, "lower_mark_eV": -4.3, "upper_mark_eV": -0.3}}, "shares_within_0.3_eV_of_the_valence_band_top_percent": {"O 2p": 88, "Cd 4d": 10, "the rest": 2}, "shares_within_0.3_eV_of_the_conduction_band_bottom_percent": {"O 2p": 15, "the rest": 84}, "shares_of_the_highest_filled_state_percent": {"O 2p": 88, "Cd 4d": 11, "the rest": 2}, "shares_of_the_lowest_empty_state_percent": {"O 2p": 8, "the rest": 92}}, "ground_state": {"method": "r²SCAN", "program": "our DFT code", "energy_above_hull_meV_per_atom": 85, "magnetic_order": "none"}, "notes_on_the_results": {"notes": ["The rest of the states lies in shells that aren't named, such as most elements' outer s, or in no orbital, as between the atoms. At the conduction-band bottom it is so large that the named shells are a poor description. Most metals' empty p shells aren't projected on, so their neighbours' counts and shares take in part of that weight."]}, "run_times": {"this_property": ["Our DFT code, r²SCAN single point with density of states (12 atoms, 5×5×5 k-mesh, 1,210-point k-mesh for the density of states): 36 s on 16 vCPUs (Intel Xeon)."]}}